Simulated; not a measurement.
{"formula": "BaMg2(AsO4)2", "space_group": "R-3", "property": "shifts of the vibrations at Γ with pressure", "method": {"name": "harmonic modes at Γ, from force constants by perturbation theory in r²SCAN, in cells with 2% less and more volume, with the shape and atoms relaxed", "program": "The DFT code, with our own scripts for the modes and their slopes", "known_error": "In our tests on 14 insulators without moments, half of 62 measured slopes, all under 10 cm⁻¹ per GPa, were met within 0.4, and nine in ten within 1.1."}, "notes": ["A Grüneisen parameter is −d ln ν/d ln V, and a slope is that times the frequency over the bulk modulus, both at zero pressure and 0 K.", "In our tests, two codes' Grüneisen parameters differed by up to 0.15 for lines above 170 cm⁻¹, and mostly by up to 0.4 for those from 90 to 150, and none under 90 was compared. For a line near 90 cm⁻¹ that pressure softens fast, they were −5.9 and −4.4.", "Polar modes are taken at their transverse frequencies.", "The remaining notes are on the crystal's structure and ground state.", "The gap in r²SCAN is typically 20 to 30% too narrow, by our tests."], "structure": {"cell": {"a": 5.004, "c": 23.409}, "sites": [["Ba", "3a", 0, 0, 0], ["Mg", "6c", 0, 0, 0.1702], ["As", "6c", 0, 0, 0.4262], ["O", "6c", 0, 0, 0.3553], ["O", "18f", 0.0047, 0.3499, 0.2171]], "relaxed_in": "r²SCAN", "starting_structure": "a calculated one, made by putting other elements into a structure from the Materials Project or the Crystallography Open Database and relaxing it with the learned potential PET-OMat"}, "values": {"highest_mode_slope_cm-1_per_GPa": 5.0, "highest_mode_gruneisen_parameter": 0.29, "least_gruneisen_parameter_of_modes_from_50_cm-1": 0.1, "modes": [{"frequency_cm-1": 78, "symmetry": "Eu", "allowed_in": "infrared", "gruneisen_parameter": 4.8, "slope_cm-1_per_GPa": 7.2, "kinetic_energy_and_motion": "Ba 70%"}, {"frequency_cm-1": 85, "symmetry": "Au", "allowed_in": "infrared", "gruneisen_parameter": 5.6, "slope_cm-1_per_GPa": 9.1, "kinetic_energy_and_motion": "Ba 69%, O 17%"}, {"frequency_cm-1": 161, "symmetry": "Eg", "allowed_in": "Raman", "gruneisen_parameter": 1.0, "slope_cm-1_per_GPa": 3.0, "kinetic_energy_and_motion": "As 59%, O 41%; shifts AsO₄ groups"}, {"frequency_cm-1": 177, "symmetry": "Eu", "allowed_in": "infrared", "gruneisen_parameter": 1.18, "slope_cm-1_per_GPa": 4.0, "kinetic_energy_and_motion": "O 95%; turns AsO₄ groups"}, {"frequency_cm-1": 199, "symmetry": "Ag", "allowed_in": "Raman", "gruneisen_parameter": 0.29, "slope_cm-1_per_GPa": 1.1, "kinetic_energy_and_motion": "As 71%, O 29%; shifts AsO₄ groups"}, {"frequency_cm-1": 210, "symmetry": "Eg", "allowed_in": "Raman", "gruneisen_parameter": 1.88, "slope_cm-1_per_GPa": 7.5, "kinetic_energy_and_motion": "O 97%; turns AsO₄ groups"}, {"frequency_cm-1": 222, "symmetry": "Ag", "allowed_in": "Raman", "gruneisen_parameter": 0.42, "slope_cm-1_per_GPa": 1.8, "kinetic_energy_and_motion": "Mg 78%, O 22%"}, {"frequency_cm-1": 317, "symmetry": "Au", "allowed_in": "infrared", "gruneisen_parameter": 0.1, "slope_cm-1_per_GPa": 0.6, "kinetic_energy_and_motion": "O 41%, As 34%, Mg 24%; bends AsO₄ groups"}, {"frequency_cm-1": 322, "symmetry": "Eu", "allowed_in": "infrared", "gruneisen_parameter": 0.46, "slope_cm-1_per_GPa": 2.8, "kinetic_energy_and_motion": "Mg 61%, O 34%"}, {"frequency_cm-1": 348, "symmetry": "Eg", "allowed_in": "Raman", "gruneisen_parameter": 0.62, "slope_cm-1_per_GPa": 4.1, "kinetic_energy_and_motion": "O 74%, Mg 20%; bends AsO₄ groups"}, {"frequency_cm-1": 389, "symmetry": "Eg", "allowed_in": "Raman", "gruneisen_parameter": 0.35, "slope_cm-1_per_GPa": 2.6, "kinetic_energy_and_motion": "Mg 50%, O 48%"}, {"frequency_cm-1": 394, "symmetry": "Eu", "allowed_in": "infrared", "gruneisen_parameter": 0.21, "slope_cm-1_per_GPa": 1.6, "kinetic_energy_and_motion": "O 64%, As 26%; bends AsO₄ groups"}, {"frequency_cm-1": 399, "symmetry": "Ag", "allowed_in": "Raman", "gruneisen_parameter": 0.76, "slope_cm-1_per_GPa": 5.8, "kinetic_energy_and_motion": "O 78%, Mg 22%; turns AsO₄ groups"}, {"frequency_cm-1": 409, "symmetry": "Au", "allowed_in": "infrared", "gruneisen_parameter": 0.38, "slope_cm-1_per_GPa": 2.9, "kinetic_energy_and_motion": "O 94%; turns AsO₄ groups"}, {"frequency_cm-1": 427, "symmetry": "Au", "allowed_in": "infrared", "gruneisen_parameter": 0.18, "slope_cm-1_per_GPa": 1.4, "kinetic_energy_and_motion": "Mg 56%, O 43%; stretches Mg–O"}, {"frequency_cm-1": 459, "symmetry": "Eu", "allowed_in": "infrared", "gruneisen_parameter": 0.43, "slope_cm-1_per_GPa": 3.8, "kinetic_energy_and_motion": "O 84%; bends AsO₄ groups"}, {"frequency_cm-1": 463, "symmetry": "Ag", "allowed_in": "Raman", "gruneisen_parameter": 0.31, "slope_cm-1_per_GPa": 2.7, "kinetic_energy_and_motion": "O 94%; bends AsO₄ groups"}, {"frequency_cm-1": 466, "symmetry": "Eg", "allowed_in": "Raman", "gruneisen_parameter": 0.42, "slope_cm-1_per_GPa": 3.7, "kinetic_energy_and_motion": "O 56%, Mg 28%, As 16%; bends AsO₄ groups"}, {"frequency_cm-1": 773, "symmetry": "Eu", "allowed_in": "infrared", "gruneisen_parameter": 0.18, "slope_cm-1_per_GPa": 2.7, "kinetic_energy_and_motion": "O 83%, As 17%; stretches As–O antisymmetrically"}, {"frequency_cm-1": 797, "symmetry": "Eg", "allowed_in": "Raman", "gruneisen_parameter": 0.2, "slope_cm-1_per_GPa": 3.0, "kinetic_energy_and_motion": "O 85%; stretches As–O antisymmetrically"}, {"frequency_cm-1": 798, "symmetry": "Au", "allowed_in": "infrared", "gruneisen_parameter": 0.18, "slope_cm-1_per_GPa": 2.7, "kinetic_energy_and_motion": "O 91%; stretches As–O"}, {"frequency_cm-1": 829, "symmetry": "Ag", "allowed_in": "Raman", "gruneisen_parameter": 0.2, "slope_cm-1_per_GPa": 3.1, "kinetic_energy_and_motion": "O 99%; stretches As–O symmetrically"}, {"frequency_cm-1": 872, "symmetry": "Au", "allowed_in": "infrared", "gruneisen_parameter": 0.41, "slope_cm-1_per_GPa": 6.8, "kinetic_energy_and_motion": "O 86%; stretches As–O"}, {"frequency_cm-1": 908, "symmetry": "Ag", "allowed_in": "Raman", "gruneisen_parameter": 0.29, "slope_cm-1_per_GPa": 5.0, "kinetic_energy_and_motion": "O 78%, As 22%; stretches As–O antisymmetrically"}], "bulk_modulus_GPa": 53, "percent_change_of_axes_for_1_percent_of_volume": {"a": 0.09, "c": 0.81}}, "ground_state": {"method": "r²SCAN", "program": "dft", "energy_above_hull_meV_per_atom": 0, "magnetic_order": "none"}, "notes_on_the_results": {"notes": ["A separate calculation of its harmonic spectrum, by frozen waves, found no imaginary mode at its own wavevectors."]}, "run_times": {"this_property": ["r²SCAN relaxation in a fixed cell, 5 runs (13 atoms, 256 k-points): from 8 s (1 step) to 14 s (4 steps) on 16 vCPUs (AMD EPYC), summing to 55 s.", "r²SCAN DFPT Γ-point phonons with their ground state, 3 runs (13 atoms, 64 k-points): 12 to 20 s each on 16 vCPUs, summing to 52 s.", "Together these used 29 vCPU-minutes."]}}